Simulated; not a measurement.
{"formula": "SrAg6As2", "space_group": "P4/mmm", "property": "relaxed structure and formation energy", "method": {"name": "r²SCAN", "program": "dft", "known_error": "On compounds other than oxides and halides in our tests, it missed measured formation enthalpies by 0.06 eV per atom and volumes by 1.6% on average. Its competing phases and elements may have used any of our builds. Put on one zero, their energies agreed within 0.13 meV per atom in nine of ten, but about one magnetic run in fifty ended in another state."}, "notes": ["A learned potential took the relaxation's first steps, and DFT finished it. No distortion of lower symmetry was looked for, except any that an order of spins or orbitals brings, so the crystal may be unstable against one.", "The hull is built from a list of measured and predicted phases of these elements, in the same method. Most of those were relaxed by a learned potential and then loosely by DFT, which in a few left the potential's cell as it was.", "In our tests the cohesive energies of 22 transition metals missed by 0.4 eV per atom on average, and a compound carries its elements' errors in proportion.", "The states at the Fermi level are averaged over about 0.1 eV.", "A label such as Ag1 counts that element's sites, in the structure's order.", "The formation energy is relative to fcc Sr (ferromagnetic in r²SCAN, unlike the real metal; the moments lower that metal by about 8 meV per Sr atom), fcc Ag and black As (not its usual form).", "Our list of phases has no other structure of this formula, so none was compared."], "values": {"formation_energy_eV_per_atom": -0.283, "energy_above_hull_meV_per_atom": 33, "cohesive_energy_eV_per_atom": 3.03, "band_gap_eV": 0.0, "states_at_fermi_level_per_eV_per_atom": 0.3, "unenhanced_sommerfeld_coefficient_mJ_per_K2_per_mol_of_atoms": 0.7, "density_g_per_cm3": 8.15, "volume_Å3_per_atom": 20.04, "magnetic_order": "none", "dimensions_of_bonding": 3, "is_polar": false, "nearest_neighbours_Å": {"Ag–As": 2.7, "Ag–Ag": 2.89, "Sr–As": 3.31}, "neighbours": {"Sr": "8 As at 3.31 Å", "Ag1": "12 Ag (8 at 2.89 and 4 at 3.02 Å) [cuboctahedron]", "Ag2": "12 Ag (8 at 2.89 and 4 at 3.02 Å) [cuboctahedron]", "Ag3": "2 As at 2.70 Å and 8 Ag (4 at 2.89 and 4 at 3.02 Å)", "As": "4 Ag at 2.70 Å, 1 As at 2.71 Å and 4 Sr at 3.31 Å"}, "shortest_distances_of_other_pairs_Å": {"Sr–Ag": 3.68}, "lowest_mixture_of_other_formulas": [{"formula": "Ag", "share_of_atoms": 0.611}, {"formula": "SrAs3", "space_group": "C2/m", "share_of_atoms": 0.222, "formation_energy_eV_per_atom": -0.731, "structure_is_from": "the Materials Project"}, {"formula": "SrAgAs", "space_group": "P6_3/mmc", "share_of_atoms": 0.167, "formation_energy_eV_per_atom": -0.923, "structure_is_from": "the Materials Project"}], "energy_above_that_mixture_meV_per_atom": 33}, "structure": {"cell": {"a": 4.268, "c": 9.897}, "sites": [["Sr", "1a", 0, 0, 0], ["Ag", "1b", 0, 0, 0.5], ["Ag", "1d", 0.5, 0.5, 0.5], ["Ag", "4i", 0, 0.5, 0.3032], ["As", "2h", 0.5, 0.5, 0.1367]], "relaxed_in": "r²SCAN", "before_relaxation": {"source": "a calculated one, made by putting other elements into a structure from the Materials Project or the Crystallography Open Database and relaxing it with the learned potential PET-OMat", "space_group": "P4/mmm", "cell": {"a": 4.323, "c": 9.908}, "sites": [["Sr", "1a", 0, 0, 0], ["Ag", "1b", 0, 0, 0.5], ["Ag", "1d", 0.5, 0.5, 0.5], ["Ag", "4i", 0, 0.5, 0.3016], ["As", "2h", 0.5, 0.5, 0.1376]]}}, "notes_on_the_results": {"notes": ["Through its 8 As, Sr shares faces with 4 Sr, and edges with 4 Sr. That count leaves out Ag.", "The relaxed crystal is itself among the listed phases, one from Alexandria.", "No lower state came from starting with parallel spins.", "Its electrons could fill whole bands, but these overlap the next by at least 1.34 eV."]}, "run_times": {"relaxation_and_ground_state": ["r²SCAN single point, 5 runs (9 atoms): from 9 s (192 k-points, light settings) to 18 s (486 k-points) on 4 vCPUs (AMD EPYC), summing to 72 s.", "r²SCAN relaxation (9 atoms, 216 k-points, 5 steps): 22 s on 4 vCPUs (AMD EPYC).", "r²SCAN single point with band energies (9 atoms, 256 k-points, bands at 126 k-points): 9 s on 16 vCPUs (AMD EPYC).", "Together these used 8.7 vCPU-minutes."]}}